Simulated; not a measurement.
{"formula": "Li3Zn2SbO6", "space_group": "C2/m", "property": "lattice thermal conductivity", "of": {"temperature_K": 300}, "method": {"name": "the phonons' Boltzmann equation with three-phonon, four-phonon and isotope scattering, and wave-like tunnelling between branches, on forces from r²SCAN", "program": "The DFT code, phono3py 4.13 and FourPhonon 1.3, with our own scripts for the force constants", "known_error": "In our tests near 300 K, some in PBEsol, crystals that were too anharmonic for this method or had imaginary modes came out at 0.3 to 4 times the measured value."}, "notes": ["The crystal is taken as perfectly ordered, and any mixing of its elements on one kind of site, as in a solid solution, would usually lower the conductivity, and greatly if their masses differ widely.", "An element's sites are numbered in the order in which the structure lists them.", "Wavevectors q are in the reciprocal axes of the conventional cell.", "The values leave out spin–orbit coupling.", "The remaining notes are on the crystal's structure and ground state.", "The gap in r²SCAN is typically 20 to 30% too narrow, by our tests."], "caution": "Some of these results are doubtful; see the notes after them.", "values": {"conductivity_W_per_m_K": null}, "structure": {"cell": {"a": 5.246, "b": 9.035, "c": 5.181, "beta": 110.21}, "sites": [["Li", "2a", 0, 0, 0], ["Li", "4g", 0, 0.329, 0], ["Zn", "4h", 0, 0.1664, 0.5], ["Sb", "2d", 0, 0.5, 0.5], ["O", "4i", 0.263, 0, 0.7284], ["O", "8j", 0.235, 0.3425, 0.7356]], "relaxed_in": "r²SCAN", "starting_structure": "a calculated one from the Materials Project"}, "ground_state": {"method": "r²SCAN", "program": "dft", "energy_above_hull_meV_per_atom": 13, "magnetic_order": "none"}, "notes_on_the_results": {"notes": ["The conductivity isn't settled, since at 300 K the calculated widths of its phonons are on average 12.0% of their frequencies, and we trust this perturbation theory only up to 8%. Without four-phonon scattering, whose calculated rates are unsure once they are so high, the mean width would be 5.5%. The fitted force constants give no imaginary phonon.", "The solution itself came to 2.62 W/(m K), as a mean over directions. That and the figures below may be far off, and count as no values. In our tests, crystals that were too anharmonic mostly came out at 0.4 to 0.9 times their measured conductivities, but CuI at 4 times. The force constants were fitted to the forces in 118 randomly displaced supercells, with Born charges found by perturbation theory with r²SCAN.", "By direction, the solution came to 2.85 W/(m K) along a, 2.89 along b and 2.22 along c, and its principal values are 2.10, 2.85 and 2.89. The lowest lies 3° from the normal to a and b.", "The heat capacity is 3.41 MJ/(m³ K). In displacements as large as classical thermal motion's, the cubic forces are 17% of the harmonic ones. The strongest bonds set that figure, which says little of a loosely held atom. Over all the modes, most of which carry little heat, the phonons' widths are on average 12.0% of their frequencies, and would be 5.5% without four-phonon scattering. Four-phonon collisions make 30% of the scattering of those that carry the heat.", "Half of the heat is carried by phonons below 60 cm⁻¹, and nine tenths below 308, in a spectrum that reaches 679. Half is carried by free paths of over 16 nm, in modes that hold 0.35% of the heat capacity. Half is carried by phonons that are faster than 3.8 km/s, and half by those that live longer than 4.1 ps. These medians follow whichever modes still carry the heat, so more scattering can raise them.", "By frequency, in steps of 100 cm⁻¹ from zero, the shares of the heat are 70, 16, 5, 2, 2 and 4%, with 2% above 600. By branch, counted from the lowest at each wavevector, the first 6 carry 14, 43, 17, 2, 5 and 1%, and the other 30 together 18%.", "These are the 8 modes with the largest shares of the heat on this mesh of 810 wavevectors, each with its number of equivalent wavevectors, its frequency, speed and lifetime, and their joint share: branch 2 at q = (0, 1/5, 0), ×2, 31 cm⁻¹, 4.2 km/s, 58 ps, 8.4%; branch 2 at q = (1/9, 0, −1/9), ×2, 35 cm⁻¹, 4.0 km/s, 31 ps, 4.2%; branch 2 at q = (0, 1/5, 1/9), ×4, 43 cm⁻¹, 4.2 km/s, 14 ps, 3.6%; branch 2 at q = (1/9, 1/5, 0), ×4, 44 cm⁻¹, 4.1 km/s, 14 ps, 3.4%; branch 3 at q = (0, 1/5, 0), ×2, 52 cm⁻¹, 6.9 km/s, 8.0 ps, 3.3%; branch 3 at q = (1/9, 0, 0), ×2, 53 cm⁻¹, 6.9 km/s, 7.7 ps, 3.0%; branch 3 at q = (0, 0, 1/9), ×2, 45 cm⁻¹, 5.7 km/s, 9.7 ps, 2.6%; branch 2 at q = (1/9, 0, 0), ×2, 26 cm⁻¹, 3.7 km/s, 15 ps, 1.7%. The modes nearest Γ also stand for the longer waves that the mesh misses, so their shares, and those of the lowest frequencies, depend on the mesh. The four-phonon rates are sampled at random, so the lifetime and share of a mode that is scattered mostly that way can be far off.", "It would be 50% higher without four-phonon scattering, the same with one isotope of each element, and the same by relaxation times. Tunnelling between modes gives 26% of it, or 0.67 W/(m K), which is left out of the shares of the heat above. Our own correction for the longest sound waves, which phono3py's mesh samples poorly, gives 13% of the conductivity. In grains of 100 nm, whose walls scatter every phonon, it is 2.14 W/(m K), or 82% as much. That includes 0.67 W/(m K) of tunnelling, which was calculated again with the walls' scattering added to the modes' widths. Of the heat in those grains, tunnelling aside, half is carried below 76 cm⁻¹ and nine tenths below 407, and the lowest three branches carry 65%. With tunnelling, the conductivity within such a grain is 2.40 W/(m K) along a, 2.26 along b and 1.82 along c. Tunnelling isn't calculated again for the mean values without four-phonon scattering and with one isotope of each element, but is held at 0.67 W/(m K).", "By the fitted force constants, the lowest optical mode at Γ is 99 cm⁻¹, with 37% of its kinetic energy on Zn, 29% on Li (29% on Li1) and 29% on Sb; and the lowest mode of the waves that double the cell, at q = (0, 0, 1/2), is 65 cm⁻¹, moving the atoms mostly along b, with 41% of its kinetic energy on Zn, 36% on Sb and 22% on O (14% on O2). A mode can be low because its atoms are heavy, so these shares needn't show which atom is held most loosely.", "At 300 K its phonons are strongly damped. Heat then also shifts their frequencies, which is left out, and can change the value by a third or more.", "A separate calculation of its harmonic spectrum, by frozen waves, found no imaginary mode at its own wavevectors."]}, "run_times": {"this_property": ["Drawing of randomly displaced supercells: 1 s on 4 vCPUs (AMD EPYC).", "r²SCAN single point, 34 runs: from 6 s (60 atoms, 2×2×2 k-mesh) to 11 s (60 atoms, 16 k-points) on 16 vCPUs (AMD EPYC), summing to 4.7 min.", "r²SCAN single point, 88 runs: from 5 s (36 atoms, 2×2×2 k-mesh) to 21 s (48 atoms, 12 k-points) on 4 vCPUs (AMD EPYC), summing to 19 min.", "r²SCAN DFPT permittivity and Born charges with their ground state (12 atoms, 100 k-points, further k-points of its own for the field's response): 10 s on 16 vCPUs (AMD EPYC).", "phono3py and FourPhonon, phonon Boltzmann transport with three-phonon scattering and randomly sampled four-phonon processes, after a fit of force constants to given forces (12 atoms, 810 three-phonon q-points): 7.9 min on 16 vCPUs (AMD EPYC).", "Together these used 4.6 vCPU-hours."]}}